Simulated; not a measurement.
{"formula": "MnRh2Te2Se2", "space_group": "C2/m", "property": "magnetic ground state among collinear orders", "method": {"name": "r²SCAN", "program": "dft", "known_error": "On metals of V to Ni other than oxides and halides in our tests, it told rightly whether a magnet has a net moment or is an antiferromagnet in 82 of 96, made strong magnets' net moments 14% too large on average, and gave moments to 13 of 22 that have no magnetic order. Its competing phases and elements may have used one too. Put on one zero, their energies agreed within 0.13 meV per atom in nine of ten, but about one magnetic run in fifty ended in another state."}, "notes": ["The moments are spins alone, and a site's is that within a sphere whose radius is about 0.4 of its atom's shortest bond.", "The values with spin–orbit coupling rest on a further run, with no atom moved and the spins started along c. All the others leave it out.", "r²SCAN can give a metal moments that are too large, or that the real one lacks, and can choose the wrong order."], "caution": "Some of these results are doubtful; see the notes after them.", "values": {"magnetic_order": "antiferromagnetic", "kind_of_order_is_decided_in_this_method": true, "net_moment_μB_per_formula_unit": 0.0, "site_moments_μB": {"Mn": [4.22, -4.22], "Rh": [0.03, -0.03]}, "with_spin_orbit": {"sizes_of_spin_moments_μB": {"Mn": 4.22}}, "without_it_on_the_same_k_points": {"sizes_of_spin_moments_μB": {"Mn": 4.22}}, "list_of_orders": [{"order": "the ground state's order (spins opposed in all of the Mn–Mn pairs at 3.86 Å, half at 6.75 Å and all at 6.93 Å)", "energy_meV_per_magnetic_atom": -31}, {"order": "spins opposed in all of the Mn–Mn pairs at 3.86 Å, half at 6.75 Å and none at 6.93 Å", "energy_meV_per_magnetic_atom": -28}, {"order": "spins opposed in none of the Mn–Mn pairs at 3.86 Å, none at 6.75 Å and all at 6.93 Å", "energy_meV_per_magnetic_atom": -25}, {"order": "spins opposed in none of the Mn–Mn pairs at 3.86 Å, all at 6.75 Å and none at 6.93 Å", "energy_meV_per_magnetic_atom": -21}, {"order": "parallel spins", "energy_meV_per_magnetic_atom": 0}]}, "structure": {"cell": {"a": 12.92, "b": 3.854, "c": 6.927, "beta": 118.65}, "sites": [["Mn", "2a", 0, 0, 0], ["Rh", "4i", 0.248, 0, 0.2476], ["Te", "4i", 0.1355, 0, 0.4819], ["Se", "4i", 0.3663, 0, 0.0315]], "relaxed_in": "r²SCAN", "starting_structure": "a calculated one from the Open Quantum Materials Database"}, "ground_state": {"method": "r²SCAN", "program": "dft", "energy_above_hull_meV_per_atom": 46}, "notes_on_the_results": {"notes": ["By their coarse meshes of k-points, the list's energies can be several meV off.", "Spins are opposed in all of the Mn–Mn pairs at 3.85 Å. The spins form alternating (1 1 −1) layers, 3.4 Å apart.", "This is the lowest state found from six collinear starts. The list's distances and energies, per Mn, are from rougher runs with fewer k-points, on the structure relaxed from parallel spins. With the two compared states relaxed and with the full k-points, this state lies 31 meV per Mn below parallel spins. The list leaves out further states, from −3.1 up.", "The ground state's bands, in r²SCAN, touch or overlap only slightly, and that functional can close a real gap."]}}